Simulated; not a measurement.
{"material": "amorphous SiO₂/largely crystalline HfO₂ with an oxide layer of 75% Nb and 25% Lu", "family": "dipole layers between amorphous silica and largely crystalline hafnia", "design": {"dopant": "Lu", "codopant": "Nb", "share": 75}, "added_cations_1e14_per_cm2": {"Lu": 1.81, "Nb": 5.44}, "method": "Learned potentials made this structure. NEP89 quenched the two films, and PET-MAD relaxed them, and then, with every mass set to 25 u, melted the middle of the stack at 5000 K, held it at 3200 K for 4.5 ps, cooled it to 1400 K in 9 ps and then to 100 K, and relaxed it. r²SCAN at 500 eV (PAW, Γ point, dipole correction) then relaxed it for up to 12 steps, towards 0.12 eV/Å. Atoms tagged 0 stayed where the potentials put them, and those tagged 2 moved as one body. The undoped stacks' and crystalline oxides' values were calculated beforehand in the DFT code, with the same PAW files. A threshold shift is the vacuum step of a blank, which is the same stack with a layer of HfO₂, less this stack's.", "check_against_measurements": "This method missed its check: for six elements, differences between mean shifts were 0.32 V off, where 0.25 was allowed and predicting no change gives 0.44. That supports a large change's direction, and not its size. The other quantities are unchecked. No measured shift was compared for Lu. No measured shift was compared for Nb.", "limits": "There is no silicon channel, gate metal or fixed charge, and the layer was put at the interface by hand. The potentials have no explicit long-range electrostatics. PET-MAD's energies favour large dipoles more than r²SCAN's do, so it probably exaggerates differences between layers. The slab's free faces can set its gap. The melt's height is fixed by an assumed volume for each oxide, which the added thickness mostly repeats.", "note": "This is one small glass. Its step scatters from glass to glass by 0.6 to 1.2 V, depending on the layer, so only the mean of many is a prediction. A state's shares are as the DFT code divides it among the atoms, and another division would give other shares.", "zero_of_the_shifts": "The blank only adds HfO₂ to HfO₂, which should shift nothing, yet its vacuum step lies 0.26 ± 0.05 V from that of the stack with no layer, for an unknown cause. So the zero of these shifts is unsure by about that much, and those from the blank were mostly more negative than the measured ones. This layer's mean shift is negative from the blank and positive from the stack with no layer, so the calculation doesn't show which way it moves a threshold.", "threshold_shift_of_all_cells_V": {"mean": -0.07, "standard_error": 0.066, "cells": 128, "mean_from_the_stack_with_no_layer": 0.194}, "r2SCAN": {"vacuum_step_hafnia_less_silica_eV": -0.584, "slab_gap_eV": 3.133, "highest_filled_state_shares": {"O": 0.95, "Si": 0.0, "Hf": 0.05, "Lu": 0.0, "Nb": 0.0}, "lowest_empty_state_shares": {"O": 0.32, "Si": 0.0, "Hf": 0.05, "Lu": 0.0, "Nb": 0.63}, "threshold_shift_V": -0.587, "largest_force_left_eV_per_angstrom": 0.374, "dopants": {"Lu": {"effective_coordination_number": 4.32, "oxygen_bond_angstrom": 2.148, "share_of_its_oxygens_on_Si": 0.11, "share_of_its_oxygens_on_Hf": 0.56}, "Nb": {"effective_coordination_number": 4.62, "oxygen_bond_angstrom": 1.93, "share_of_its_oxygens_on_Si": 0.1, "share_of_its_oxygens_on_Hf": 0.72}}, "Si_O_Si_bridges": 46, "oxygens_on_one_Si": 4, "O_O_bonds": 0}, "structure_from_the_learned_potentials": {"cell_angstrom": [10.5, 10.5, 30.0], "elements": "O O O O O Si Si O O O O O O O Si O O Si O O O Si Si Si Si O O Si O O O Si O Si O O O O O O O Si O O O Si O Si O O Si Si O O Si O Si O O Si Si O O O Si O Si O O Si O Si Hf Hf Hf Hf Hf O O O O Hf O O Hf O Hf Hf Hf O O O O Hf O Hf O O O O O O O O O O O O O O O Hf Hf O Hf O Hf O O O Hf O Hf O O O O Hf O Hf O Hf Hf Hf O O O O O O O O O Hf O Lu O O O O O O Nb O O O Nb O Lu O O Nb O O Nb O O Nb O Nb", "tags": "11101111001111100001111010001011000001101101100001000001001011000110000121212121212221212211122211122221221121121221221211112211111121221221221111111111111111111111111111", "positions_angstrom": [[4.979, 5.87, 14.26], [2.472, 7.468, 10.557], [2.218, 4.641, 10.241], [6.349, 4.383, 5.959], [7.001, 9.126, 9.279], [3.138, 7.253, 12.012], [1.899, 4.517, 11.822], [4.737, 7.137, 11.988], [3.03, 7.819, 6.312], [0.044, 4.913, 8.69], [10.306, 0.126, 10.375], [8.099, 3.537, 12.274], [9.103, 10.129, 12.896], [6.024, 4.991, 11.87], [2.589, 10.08, 12.288], [4.617, 9.996, 6.48], [5.6, 1.878, 5.966], [1.66, 4.864, 8.746], [2.139, 3.711, 7.714], [2.361, 5.92, 12.64], [2.812, 8.566, 12.957], [6.585, 3.501, 11.682], [2.474, 8.791, 9.605], [7.954, 4.515, 6.224], [5.75, 6.208, 12.876], [3.749, 8.804, 8.66], [10.024, 2.492, 7.645], [2.183, 3.877, 6.093], [6.535, 2.987, 10.132], [4.959, 3.397, 8.039], [8.386, 8.112, 15.219], [9.581, 3.293, 11.664], [3.728, 3.622, 5.663], [8.817, 10.15, 6.36], [9.662, 0.844, 5.628], [1.021, 2.878, 5.498], [1.15, 9.013, 8.658], [5.51, 2.552, 12.461], [7.057, 6.826, 9.889], [2.187, 6.271, 8.151], [0.294, 4.346, 12.003], [4.015, 2.19, 11.943], [5.723, 0.973, 8.438], [9.42, 8.341, 10.007], [2.646, 9.985, 10.673], [6.803, 7.678, 8.51], [1.872, 5.429, 5.684], [10.202, 9.527, 9.142], [5.679, 7.827, 7.341], [3.611, 0.776, 12.634], [5.149, 3.364, 6.411], [10.038, 2.383, 6.017], [9.385, 9.998, 7.861], [8.171, 4.303, 7.839], [5.798, 0.552, 6.856], [4.104, 2.121, 10.303], [9.48, 3.697, 8.587], [8.848, 3.365, 5.477], [10.13, 1.925, 12.246], [4.233, 8.568, 7.146], [7.836, 8.242, 10.385], [9.322, 3.159, 10.077], [7.244, 10.468, 6.476], [8.555, 5.945, 5.707], [9.135, 7.288, 6.426], [2.883, 3.331, 12.381], [5.329, 2.347, 9.231], [8.223, 7.359, 7.785], [0.26, 7.228, 6.604], [1.817, 6.752, 6.639], [8.934, 8.699, 5.625], [10.245, 0.359, 12.004], [0.955, 1.344, 24.086], [7.636, 6.727, 19.345], [3.549, 3.095, 23.002], [10.49, 8.439, 20.482], [8.798, 6.594, 22.978], [6.681, 8.447, 20.186], [2.433, 4.843, 22.706], [6.383, 4.038, 20.35], [7.678, 4.845, 22.694], [4.554, 4.897, 20.309], [4.92, 3.099, 24.475], [7.362, 10.089, 24.512], [6.214, 1.343, 24.098], [8.995, 10.087, 20.922], [3.55, 6.596, 22.999], [9.22, 1.201, 16.865], [8.796, 10.094, 22.977], [2.106, 3.092, 24.523], [5.174, 2.98, 15.21], [7.777, 4.661, 15.569], [6.619, 1.343, 20.167], [6.215, 4.844, 24.095], [10.164, 3.094, 24.453], [0.959, 4.842, 24.088], [5.818, 8.372, 16.087], [8.999, 3.014, 20.819], [5.654, 6.382, 19.372], [4.959, 1.351, 22.516], [4.96, 8.345, 22.515], [7.363, 6.594, 24.509], [2.105, 6.595, 24.515], [3.886, 10.033, 20.831], [7.679, 8.344, 22.691], [10.206, 1.348, 22.497], [8.826, 1.214, 18.981], [0.467, 4.702, 18.066], [10.207, 8.348, 22.498], [2.336, 3.357, 16.502], [9.048, 6.637, 20.904], [6.216, 8.342, 24.093], [9.721, 4.345, 16.313], [7.363, 3.096, 24.511], [0.958, 8.345, 24.086], [8.53, 4.894, 19.221], [3.548, 10.098, 22.998], [4.919, 10.098, 24.47], [7.452, 8.505, 11.877], [2.104, 10.095, 24.519], [7.521, 10.131, 19.465], [3.695, 6.63, 20.954], [4.655, 8.229, 20.153], [7.85, 9.89, 17.492], [10.165, 6.596, 24.453], [4.919, 6.596, 24.475], [0.898, 6.685, 19.794], [9.308, 8.478, 16.989], [3.275, 1.79, 18.722], [6.625, 6.526, 15.71], [9.105, 8.375, 19.032], [10.297, 4.868, 20.189], [8.796, 3.095, 22.978], [4.588, 1.286, 20.166], [2.431, 1.347, 22.703], [10.207, 4.843, 22.5], [10.155, 10.08, 16.251], [2.434, 8.348, 22.705], [4.957, 4.849, 22.516], [0.956, 10.114, 20.172], [10.163, 10.1, 24.452], [7.678, 1.344, 22.7], [10.272, 7.608, 13.206], [10.438, 1.341, 20.266], [1.107, 10.425, 12.748], [1.187, 7.068, 14.874], [2.698, 6.295, 16.246], [5.543, 5.116, 16.704], [7.11, 6.794, 13.589], [0.52, 1.714, 18.117], [3.034, 4.895, 18.79], [3.228, 7.8, 18.635], [2.092, 6.493, 18.066], [5.939, 2.815, 18.119], [5.419, 10.143, 18.616], [0.59, 7.474, 16.988], [8.656, 8.331, 13.38], [7.901, 6.827, 17.354], [3.838, 4.569, 15.566], [7.125, 1.293, 16.101], [9.944, 2.566, 15.634], [5.784, 10.183, 16.664], [3.867, 3.058, 20.889], [4.364, 0.307, 15.943], [7.563, 3.028, 19.38], [0.988, 3.169, 20.208], [8.356, 3.143, 17.555], [6.533, 3.243, 16.358], [0.162, 5.396, 14.999], [1.935, 2.965, 18.221]]}, "structure_after_r2SCAN": {"cell_angstrom": [10.5, 10.5, 30.0], "elements": "O O O O O Si Si O O O O O O O Si O O Si O O O Si Si Si Si O O Si O O O Si O Si O O O O O O O Si O O O Si O Si O O Si Si O O Si O Si O O Si Si O O O Si O Si O O Si O Si Hf Hf Hf Hf Hf O O O O Hf O O Hf O Hf Hf Hf O O O O Hf O Hf O O O O O O O O O O O O O O O Hf Hf O Hf O Hf O O O Hf O Hf O O O O Hf O Hf O Hf Hf Hf O O O O O O O O O Hf O Lu O O O O O O Nb O O O Nb O Lu O O Nb O O Nb O O Nb O Nb", "tags": "11101111001111100001111010001011000001101101100001000001001011000110000121212121212221212211122211122221221121121221221211112211111121221221221111111111111111111111111111", "positions_angstrom": [[4.849, 5.727, 14.278], [2.445, 7.48, 10.549], [2.208, 4.605, 10.235], [6.349, 4.383, 5.959], [7.004, 9.106, 9.311], [3.002, 7.282, 12.053], [1.908, 4.448, 11.816], [4.61, 7.227, 12.148], [3.03, 7.819, 6.312], [0.044, 4.913, 8.69], [10.29, 0.099, 10.394], [8.073, 3.796, 12.195], [9.384, 9.773, 12.963], [5.897, 5.085, 11.83], [2.592, 10.171, 12.255], [4.617, 9.996, 6.48], [5.6, 1.878, 5.966], [1.66, 4.864, 8.746], [2.139, 3.711, 7.714], [2.298, 5.874, 12.595], [2.594, 8.638, 12.901], [6.558, 3.629, 11.644], [2.472, 8.805, 9.607], [7.954, 4.515, 6.224], [5.616, 6.216, 12.939], [3.749, 8.804, 8.66], [10.024, 2.492, 7.645], [2.183, 3.877, 6.093], [6.531, 3.052, 10.113], [4.959, 3.397, 8.039], [8.839, 7.653, 15.22], [9.494, 3.24, 11.663], [3.728, 3.622, 5.663], [8.817, 10.15, 6.36], [9.662, 0.844, 5.628], [1.021, 2.878, 5.498], [1.15, 9.013, 8.658], [5.561, 2.627, 12.464], [7.054, 6.804, 9.869], [2.187, 6.271, 8.151], [0.344, 4.09, 12.032], [4.082, 2.184, 11.957], [5.723, 0.973, 8.438], [9.423, 8.322, 9.99], [2.64, 10.022, 10.643], [6.803, 7.678, 8.51], [1.872, 5.429, 5.684], [10.202, 9.527, 9.142], [5.679, 7.827, 7.341], [3.765, 0.732, 12.614], [5.149, 3.364, 6.411], [10.038, 2.383, 6.017], [9.385, 9.998, 7.861], [8.171, 4.303, 7.839], [5.798, 0.552, 6.856], [4.142, 2.118, 10.316], [9.48, 3.697, 8.587], [8.848, 3.365, 5.477], [9.579, 1.775, 12.269], [4.233, 8.568, 7.146], [7.849, 8.201, 10.402], [9.327, 3.125, 10.062], [7.244, 10.468, 6.476], [8.555, 5.945, 5.707], [9.135, 7.288, 6.426], [2.923, 3.296, 12.384], [5.34, 2.356, 9.231], [8.223, 7.359, 7.785], [0.26, 7.228, 6.604], [1.817, 6.752, 6.639], [8.934, 8.699, 5.625], [10.207, 0.327, 12.024], [0.716, 1.116, 24.22], [7.39, 6.541, 19.464], [3.311, 2.866, 23.135], [10.222, 8.228, 20.615], [8.559, 6.366, 23.112], [6.408, 8.285, 20.258], [2.195, 4.614, 22.84], [6.208, 3.882, 20.511], [7.44, 4.617, 22.827], [4.335, 4.657, 20.449], [4.682, 2.87, 24.608], [7.124, 9.86, 24.645], [5.976, 1.114, 24.231], [8.733, 9.875, 21.048], [3.312, 6.368, 23.132], [9.046, 0.994, 17.027], [8.557, 9.866, 23.111], [1.868, 2.863, 24.656], [4.937, 2.836, 15.313], [7.565, 4.509, 15.714], [6.381, 1.19, 20.271], [5.976, 4.616, 24.228], [9.926, 2.865, 24.587], [0.721, 4.613, 24.222], [5.86, 8.297, 15.994], [8.76, 2.836, 20.943], [5.418, 6.17, 19.527], [4.721, 1.122, 22.65], [4.722, 8.116, 22.648], [7.125, 6.366, 24.643], [1.867, 6.366, 24.649], [3.674, 9.799, 20.933], [7.441, 8.115, 22.824], [9.968, 1.119, 22.63], [8.606, 1.03, 19.13], [0.258, 4.476, 18.184], [9.969, 8.12, 22.632], [2.165, 3.194, 16.624], [8.784, 6.423, 21.031], [5.978, 8.113, 24.227], [9.501, 4.106, 16.462], [7.124, 2.867, 24.645], [0.72, 8.117, 24.22], [8.33, 4.722, 19.272], [3.31, 9.869, 23.131], [4.68, 9.869, 24.603], [7.466, 8.394, 11.91], [1.866, 9.866, 24.652], [7.272, 9.96, 19.555], [3.447, 6.37, 21.094], [4.4, 7.968, 20.326], [7.666, 9.743, 17.583], [9.927, 6.367, 24.586], [4.68, 6.367, 24.608], [0.656, 6.467, 19.944], [9.076, 8.294, 17.131], [3.038, 1.582, 18.831], [6.426, 6.342, 15.791], [8.835, 8.172, 19.172], [10.058, 4.664, 20.319], [8.558, 2.867, 23.112], [4.346, 1.048, 20.25], [2.193, 1.118, 22.837], [9.969, 4.614, 22.634], [9.992, 9.88, 16.434], [2.196, 8.12, 22.839], [4.719, 4.62, 22.649], [0.7, 9.901, 20.32], [9.924, 9.872, 24.585], [7.44, 1.115, 22.834], [10.188, 7.13, 12.988], [10.206, 1.135, 20.422], [1.201, 10.866, 12.646], [0.726, 6.865, 15.094], [2.393, 6.122, 16.348], [5.259, 5.021, 16.746], [6.985, 6.753, 13.694], [0.293, 1.524, 18.222], [2.799, 4.682, 18.927], [2.995, 7.577, 18.775], [1.855, 6.271, 18.207], [5.676, 2.788, 18.25], [5.241, 10.088, 18.63], [0.296, 7.21, 17.244], [8.713, 8.024, 13.36], [7.599, 6.721, 17.458], [3.585, 4.451, 15.558], [6.855, 1.161, 16.215], [9.701, 2.351, 15.748], [5.599, 10.073, 16.68], [3.664, 2.824, 21.007], [4.128, 0.061, 15.97], [7.335, 2.852, 19.517], [0.747, 2.956, 20.327], [8.104, 2.93, 17.672], [6.28, 3.112, 16.484], [-0.004, 5.069, 15.112], [1.717, 2.774, 18.326]]}, "run_times": ["melt and quench of 2 cells with the learned potential PET-MAD, 64 runs (170 atoms): 2,197 to 5,024 s each on 4 vCPUs (AMD EPYC, Intel Xeon).", "r²SCAN relaxation, 128 runs (170 atoms): 110 to 1,292 s each on 16 vCPUs (AMD EPYC, Intel Xeon).", "HSE06 single point, 4 runs (170 atoms): 473 to 808 s each on 16 vCPUs (AMD EPYC, Intel Xeon)."]}